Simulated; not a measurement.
{"formula": "KPdCl3", "space_group": "C2/m", "property": "orbital make-up of the electronic states", "method": {"name": "r²SCAN+rVV10, with Löwdin's projections of the states", "program": "our DFT code", "known_error": "In our tests on 61 crystals, our DFT code and VASP agreed within 0.05 eV on a centre and 1 point on a share nine times in ten, but another choice of orbitals often changes a share by 10 to 60% of itself, and typically moves a centre by 0.1 eV, or by 0.3 for an early metal's d and 0.7 for a metal's p."}, "notes": ["Our DFT code projects the states on free atoms' orbitals, made orthogonal by Löwdin's method, and our own script averages over energy, so counts and shares are approximate.", "A shell's centre is the mean energy of the middle 80% of its filled states, over all its element's atoms, and its marks are the means around their 10% and 90% points. Its count includes its share of the bonds, so a formally empty shell has one too.", "Energies are from the valence-band top, and states are counted down to −12 eV, or −17 for K 3p and Cl 3p. A shell may have gaps between its marks, so its centre is a mean and needn't be a level. Weight in a distant band can pull a mark far out, and the centre too.", "The shares of the highest filled and the lowest empty state are means over any states that are degenerate with them. Those within 0.3 eV can differ, since a flatter band nearby can outweigh that state.", "The rest of the states lies in shells that aren't named, such as most elements' outer s, or in no orbital, as between the atoms. Most metals' empty p shells aren't projected on, so their neighbours' counts and shares take in part of that weight.", "The remaining notes are on the crystal's structure and ground state.", "In our tests on compounds of Rh, Ir, Pd, Pt or Au with oxygen or a halogen, the gap in r²SCAN+rVV10 was typically 30 to 50% narrower than HSE06's, which may itself be too wide."], "values": {"filled_shells": {"K 3p": {"electrons_per_atom": 6.0, "centre_eV": -12.21, "lower_mark_eV": -12.3, "upper_mark_eV": -12.1}, "Pd 4d": {"electrons_per_atom": 8.8, "centre_eV": -1.57, "lower_mark_eV": -4.5, "upper_mark_eV": -0.2}, "Cl 3p": {"electrons_per_atom": 5.5, "centre_eV": -2.49, "lower_mark_eV": -4.6, "upper_mark_eV": -0.5}}, "shares_within_0.3_eV_of_the_valence_band_top_percent": {"Pd 4d": 60, "Cl 3p": 38, "the rest": 2}, "shares_within_0.3_eV_of_the_conduction_band_bottom_percent": {"Pd 4d": 47, "Cl 3p": 46, "the rest": 7}, "shares_of_the_highest_filled_state_percent": {"Pd 4d": 57, "Cl 3p": 42, "the rest": 1}, "shares_of_the_lowest_empty_state_percent": {"Pd 4d": 49, "Cl 3p": 42, "the rest": 9}}, "structure": {"cell": {"a": 11.404, "b": 10.179, "c": 5.052, "beta": 101.85}, "sites": [["K", "4i", 0.1335, 0, 0.7877], ["Pd", "4g", 0, 0.3339, 0], ["Cl", "4i", 0.3982, 0, 0.7302], ["Cl", "8j", 0.1124, 0.1784, 0.2659]], "relaxed_in": "r²SCAN+rVV10", "starting_structure": "a calculated one from the Alexandria database"}, "ground_state": {"method": "r²SCAN+rVV10", "program": "our DFT code", "energy_above_hull_meV_per_atom": 76, "magnetic_order": "none"}, "notes_on_the_results": {"notes": ["The highest energy at which K 3p holds most of the states is −12.10 eV, and the next band begins 7.00 eV above that.", "The remaining notes are on the crystal's structure and ground state.", "Another structure of this formula, one built by analogy in space group Ibam, lies 30 meV per atom below the crystal."]}, "run_times": {"this_property": ["Our DFT code, r²SCAN+rVV10 single point with density of states (10 atoms, 80 k-points, 704-point k-mesh for the density of states): 36 s on 16 vCPUs (Intel Xeon)."]}}